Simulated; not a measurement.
{"formula": "BaNiGe", "space_group": "Pnma", "property": "plasma frequency and Fermi velocity", "method": {"name": "r²SCAN", "program": "The DFT code and BoltzTraP2 26.3.1", "known_error": "In our tests on 28 metals, its plasma frequencies missed the measured ones by 13% in the median and were mostly too high, most of all in the magnets Fe and FeSn, at 1.7 and 2.6 times the measured."}, "notes": ["BoltzTraP2 interpolated the bands from 322 irreducible k-points. The sums over the Fermi surface are at 300 K, without spin–orbit coupling. The plasma frequency is Drude's, unscreened. All electrons are taken to have one mean free path λ, which isn't calculated. Correlations that make electrons heavier are left out."], "structure": {"cell": {"a": 6.014, "b": 4.175, "c": 12.05}, "sites": [["Ba", "4c", 0.1184, 0.25, 0.1484], ["Ni", "4c", 0.0944, 0.25, 0.4594], ["Ge", "4c", 0.3716, 0.25, 0.8811]], "relaxed_in": "r²SCAN", "starting_structure": "a measured one from the Crystallography Open Database"}, "values": {"plasma_frequency_eV": 1.87, "rms_fermi_velocity_1e5_m_per_s": 2.22, "resistivity_times_mean_free_path_1e-16_ohm_m2": 34.8, "lowest_plasma_frequency_eV": 1.33, "highest_plasma_frequency_eV": 2.36, "resistivity_times_mean_free_path_along_best_axis_1e-16_ohm_m2": 25.1, "resistivity_times_mean_free_path_along_worst_axis_1e-16_ohm_m2": 62.7}, "ground_state": {"method": "r²SCAN", "program": "dft", "energy_above_hull_meV_per_atom": 0, "magnetic_order": "none"}, "notes_on_the_results": {"notes": ["The plasma frequency is 2.36 eV along b, 1.76 along c and 1.33 along a, with a root mean square of 1.87.", "The resistivity times λ is 25.1 × 10⁻¹⁶ Ω m² along b, 33.0 along c and 62.7 along a, with a harmonic mean of 34.8."]}, "run_times": {"this_property": ["r²SCAN single point with band energies, 5 runs (12 atoms, 160 k-points): from 12 s (bands at 56 k-points) to 25 s (bands at 322 k-points) on 16 vCPUs (AMD EPYC), summing to 97 s.", "BoltzTraP2, band interpolation and Boltzmann transport, 3 runs (12 atoms, 8 bands): from 3 s (56 irreducible k-points) to 3 s (322 irreducible k-points) on 4 vCPUs (AMD EPYC), summing to 9 s.", "Together these used 26 vCPU-minutes."]}}